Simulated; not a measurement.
{"formula": "CmI2Br", "space_group": "C2/m", "property": "refractive index and optical absorption", "method": {"name": "r²SCAN+rVV10 by independent particles, moved to HSE06's gap, without excitons, local fields, phonons or spin–orbit coupling", "program": "dft", "known_error": "We have no test on magnets, and in our tests on 54 other crystals with direct gaps over 1.2 eV, it missed the refractive index measured below the gap by 3% on average."}, "notes": ["Spin–orbit coupling, which is left out, narrows the band gap by an estimated 0.33 eV, and may move the onsets by as much.", "The onsets share the error of HSE06's gap. We have no test on such magnets, and in our tests on four magnetic dioxides of actinides HSE06 missed the measured gap by 0.3 eV on average.", "Coordinates of k are in the reciprocal axes of the conventional cell.", "The remaining notes are on the crystal's structure and ground state.", "Nearly all the compounds of Cm from which the hull is built are copies of like elements' compounds, so a missing competing phase is likelier than usual.", "The gap of a halide in r²SCAN+rVV10 is typically 25 to 35% too narrow, by our tests.", "With spin–orbit coupling a gap in r²SCAN+rVV10 is usually too narrow, so it needn't be nearer the real one than the gap without.", "r²SCAN+rVV10 can choose the wrong magnetic order, or give one to a crystal that really has none."], "values": {"refractive_index_at_long_wavelengths": 1.99, "electronic_permittivity": 3.94, "refractive_index_at_589_nm": 2.05, "refractive_index_at_589_nm_by_polarisation": {"at 41° from c": 2.01, "along b": 2.05, "at 22° from a": 2.09}, "birefringence_at_long_wavelengths": 0.071, "birefringence_at_589_nm": 0.086, "abbe_number": 21, "onset_of_direct_absorption_at_1_per_μm_eV": 4.02, "onset_above_band_gap_eV": 0.25, "onset_of_direct_absorption_at_10_per_μm_eV": 4.26, "direct_absorption_at_589_nm_per_μm": 0, "efficiency_of_an_ideal_solar_cell_0.5_μm_thick_by_direct_absorption_percent": 0.0}, "structure": {"cell": {"a": 7.62, "b": 12.838, "c": 7.333, "beta": 109.54}, "sites": [["Cm", "4g", 0, 0.1635, 0], ["I", "8j", 0.2487, 0.1674, 0.7446], ["Br", "4i", 0.2156, 0, 0.2363]], "relaxed_in": "r²SCAN+rVV10", "starting_structure": "a guess, made by putting other elements into another crystal's structure, with its cell estimated from like compounds, by learned potentials and a fit to DFT's volumes"}, "ground_state": {"method": "r²SCAN+rVV10", "program": "dft", "energy_above_hull_meV_per_atom": 34, "magnetic_order": "antiferromagnetic"}, "notes_on_the_results": {"notes": ["Every transition is moved up by 1.11 eV, which makes the least direct gap 3.86 eV, as in HSE06. The band gap in HSE06 is 3.77 eV, and without phonons nothing is absorbed between the two.", "The transition across r²SCAN+rVV10's least direct gap, at the zone-boundary point k = (0, 1, 0), is forbidden or nearly so: its Kane energy 2|p|²/m is under 0.01 eV. The first transition at that point whose mean Kane energy is 1 eV or more lies 1.17 eV higher.", "The polarisations' onsets lie close together: their spread, from where one reaches 1 per μm to where all do, is 0.07 eV.", "Up to 11 eV, the mean ε₂, smoothed by 0.1 eV, has peaks of 5.2 at 5.6 eV, 5.0 at 7.5 eV and 5.5 at 8.8 eV.", "In a magnet one shift for all transitions is crude, and those within an ion's own shell, which colour many such crystals, are missing. Local fields would lower the index and the absorption most for light polarised perpendicular to its layers. In our tests on four layered semiconductors, that index less the one within the layers was 0.2 to 0.6 too high, so a large birefringence may be half the real one, and a small one many times too small or of the wrong sign. If p, d or f levels of Cm and I form a band edge, spin–orbit coupling mixes them, which can brighten a weak or forbidden transition, though not one that parity forbids. r²SCAN+rVV10 misplaces the f levels of Cm, so the transitions from or to them are unreliable."]}, "run_times": {"this_property": ["HSE06 single point with band energies (8 atoms, 3×3×3 k-mesh, bands at 5 k-points, spin-polarised): 3.2 min on 16 vCPUs (Intel Xeon).", "r²SCAN+rVV10 single point with independent-particle optics, 2 runs (8 atoms, 5×5×5 k-mesh, spin-polarised): 86 s (1 k-point for the optics, 46 empty bands) and 12 min (81 empty bands, k·p interpolation between the k-points) on 16 vCPUs (Intel Xeon).", "Together these used 4.5 vCPU-hours."]}}